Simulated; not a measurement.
{"series": "Ag adatoms on metals' hcp (10-10) faces", "what_changes": "the substrate's metal", "about": "These values are gathered from the members' own records, and the series may have further members that aren't given here. A pair of members is compared in the methods that have both. The methods disagree on it if two put it in opposite orders, each by more than any stated margin, and it's otherwise too close to tell if one is within that margin. Signs are counted likewise. A percentage is null where the mean size is within the margin. Agreement between methods doesn't show that they're right.", "quantities": [{"quantity": "barrier for hopping, in the easiest direction, in eV", "methods_and_checks": ["Plane-wave PAW in the DFT code. Sites and paths were searched on a learned potential that was corrected to each member's first method, and were converged in every semilocal one, while any hybrid's values are single points. A barrier for hopping is the highest saddle on the lowest route that was found from the adatom's lowest site to a copy of it, less that site's energy. On flat faces, mostly of metals, r²SCAN+rVV10's barriers have a median error of 26% against 87 measurements, which misses our mark of 20%."], "members": [{"member": "Co(10-10)", "RPBE": 0.054, "r²SCAN+rVV10": 0.039}, {"member": "Ru(10-10)", "note": "Its own record lists a doubt.", "PBEsol": 0.165, "r²SCAN+rVV10": 0.14, "RPBE": 0.125}], "agreement": {"margin": 0.02, "r²SCAN+rVV10 against RPBE": {"on_each_member's_sign": {"agree": 2, "disagree": 0}, "on_each_pair's_order": {"agree": 1, "disagree": 0}, "mean_difference": 0.0, "mean_absolute_difference_as_percent_of_the_mean_size": 16.8, "mean_absolute_difference_in_changes_between_members_as_percent_of_their_mean_size": 42.3}}}, {"quantity": "barrier for hopping, in any other direction, in eV", "methods_and_checks": ["Plane-wave PAW in the DFT code. Sites and paths were searched on a learned potential that was corrected to each member's first method, and were converged in every semilocal one, while any hybrid's values are single points. A barrier for hopping is the highest saddle on the lowest route that was found from the adatom's lowest site to a copy of it, less that site's energy. On flat faces, mostly of metals, r²SCAN+rVV10's barriers have a median error of 26% against 87 measurements, which misses our mark of 20%."], "members": [{"member": "Co(10-10)", "RPBE": 0.535, "r²SCAN+rVV10": 0.684}, {"member": "Ru(10-10)", "note": "Its own record lists a doubt.", "PBEsol": 0.665, "r²SCAN+rVV10": 0.674, "RPBE": 0.447}], "agreement": {"margin": 0.02, "r²SCAN+rVV10 against RPBE": {"on_each_member's_sign": {"agree": 2, "disagree": 0}, "on_each_pair's_order": {"agree": 0, "disagree": 0, "too_close_to_tell": 1}, "mean_difference": 0.188, "mean_absolute_difference_as_percent_of_the_mean_size": 38.3, "mean_absolute_difference_in_changes_between_members_as_percent_of_their_mean_size": 88.6}}}, {"quantity": "adsorption energy, in eV", "methods_and_checks": ["Plane-wave PAW in the DFT code. Sites and paths were searched on a learned potential that was corrected to each member's first method, and were converged in every semilocal one, while any hybrid's values are single points. An adsorption energy is from the clean slab and the free atom, and is negative where the atom binds. Against 26 measured adsorption energies of metal atoms, nearly all on metals, r²SCAN+rVV10's median error is 26% (0.53 eV; always guessing the measured median gives 15%), and it binds too strongly in 21. That misses our mark of 10%."], "members": [{"member": "Co(10-10)", "RPBE": -2.177, "r²SCAN+rVV10": -3.061}, {"member": "Ru(10-10)", "note": "Its own record lists a doubt.", "PBEsol": -3.18, "r²SCAN+rVV10": -3.243, "RPBE": -2.263}], "agreement": {"margin": 0.02, "all methods": {"on_each_member's_sign": {"agree": 2, "disagree": 0}, "on_each_pair's_order": {"agree": 1, "disagree": 0}}, "r²SCAN+rVV10 against RPBE": {"on_each_member's_sign": {"agree": 2, "disagree": 0}, "on_each_pair's_order": {"agree": 1, "disagree": 0}, "mean_difference": -0.932, "mean_absolute_difference_as_percent_of_the_mean_size": 42.0, "mean_absolute_difference_in_changes_between_members_as_percent_of_their_mean_size": 111.6}}}]}